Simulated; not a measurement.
{"formula": "K3Sc3TiS8", "space_group": "R-3m", "property": "Bader charges", "method": {"name": "r²SCAN, with Bader's analysis of the density", "program": "our DFT code", "known_error": "In our tests on over 100 crystals, our DFT code's and VASP's mean charges of an element differed by 0.01 e in the median, and by about 0.3 e at most, in perchlorates, where our DFT code's match a calculation with all the electrons."}, "notes": ["Sites are numbered by element in the order of the structure's list, and are given only where an element's atoms differ by 0.05 e or more.", "A Bader charge is not an oxidation state: in a salt it's usually smaller, and in an alloy it also counts how the atoms share the space.", "Our own script averages the atoms' charges, and gives any maximum of the density on a bond between two like atoms of a non-metal or metalloid to those atoms.", "The remaining notes are on the crystal's structure and ground state.", "The gap in r²SCAN is typically 20 to 30% too narrow, by our tests."], "structure": {"cell": {"a": 7.452, "c": 22.243}, "sites": [["K", "9d", 0.5, 0, 0.5], ["Sc", "9e", 0.5, 0, 0], ["Ti", "3a", 0, 0, 0], ["S", "6c", 0, 0, 0.2693], ["S", "18h", 0.1597, 0.8403, 0.0619]], "relaxed_in": "r²SCAN", "starting_structure": "a calculated one from the Alexandria database"}, "values": {"mean_charges_e": {"K": 0.82, "Sc": 1.89, "Ti": 1.93, "S": -1.25}, "charges_of_unlike_sites_e": {"S1": -1.33, "S2": -1.23}, "mean_basin_volumes_Å3": {"K": 20.9, "Sc": 10.1, "Ti": 9.1, "S": 30.6}}, "ground_state": {"method": "r²SCAN", "program": "our DFT code", "energy_above_hull_meV_per_atom": 4, "magnetic_order": "none"}, "notes_on_the_results": {"notes": ["The basins leave out 3% of the cell, where the density is under 0.001 electrons per bohr³."]}, "run_times": {"this_property": ["Our DFT code, r²SCAN single point with Bader charges (15 atoms, 100 k-points): 21 s on 4 vCPUs (Intel Xeon)."]}}